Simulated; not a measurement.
{"formula": "Na2SrPuBr8", "space_group": "P2/m", "property": "effective masses", "method": {"name": "r²SCAN+rVV10 without spin–orbit coupling or phonons, as the bare bands' conductivity masses, averaged over each edge's carriers at 300 K", "program": "The DFT code and BoltzTraP2 26.3.1"}, "notes": ["A carrier's mass is the harmonic mean over directions.", "The distance to the next band is the least at one k-point, among the states within 0.1 eV of the edge.", "The moments are held in their order, which a real crystal may have lost at 300 K. Another order, even of nearly the same energy, can halve or double a heavy mass.", "Values are capped at 50 mₑ. A heavier mass is only rough, and the interpolation's noise can make it far too light.", "In reality an actinide's 5f bands are much changed by spin–orbit coupling and by correlation, which are left out, so the figures for any edge that is made of them are only a rough guide.", "The remaining notes are on the crystal's structure and ground state.", "A partly filled 5f shell has several states in r²SCAN, and a calculation can end in one that is up to 0.1 eV per atom above the lowest, with another gap and another ranking of the magnetic orders.", "r²SCAN puts the filled 5f levels of plutonium too high and the empty ones too low, so the real gap may be much wider than r²SCAN's, as it was by 1.5 to 2 eV in our tests of three dioxides.", "r²SCAN+rVV10 can choose the wrong magnetic order, or give one to a crystal that really has none."], "caution": "Some of these results are doubtful; see the notes after them.", "structure": {"cell": {"a": 6.653, "b": 8.778, "c": 6.84, "beta": 91.88}, "sites": [["Na", "2i", 0, 0.2411, 0], ["Sr", "1g", 0.5, 0, 0.5], ["Pu", "1h", 0.5, 0.5, 0.5], ["Br", "2m", 0.2422, 0, 0.1465], ["Br", "2n", 0.2526, 0.5, 0.1699], ["Br", "4o", 0.2556, 0.2763, 0.6508]], "relaxed_in": "r²SCAN+rVV10", "starting_structure": "a calculated one from the Alexandria database"}, "values": {"electron_mass_mₑ": 17, "electron_masses_by_direction_mₑ": {"at 20° from the normal to the bc plane": 6.7, "at 20° from c": 36, "along b": "over 50"}, "electron_density_of_states_mass_mₑ": 8.8, "effective_density_of_conduction_states_at_300_K_per_cm3": 6.6e+20, "distance_to_the_next_conduction_band_of_its_spin_eV": 0.19, "hole_mass_mₑ": 6.1, "hole_masses_by_direction_mₑ": {"at 11° from [101]": 2.4, "at 10° from [10−1]": 14, "along b": "over 50"}, "hole_density_of_states_mass_mₑ": 7.3, "effective_density_of_valence_states_at_300_K_per_cm3": 5e+20, "distance_to_the_next_valence_band_of_its_spin_eV": 0.0}, "ground_state": {"method": "r²SCAN+rVV10", "program": "dft", "energy_above_hull_meV_per_atom": 51, "magnetic_order": "antiferromagnetic", "kind_of_order_is_decided_in_this_method": false}, "notes_on_the_results": {"notes": ["Electrons: 6.71 mₑ at 20° from the normal to the bc plane, 35.5 at 20° from c and over 100000 along b, with a harmonic mean of 16.9. Their density-of-states mass, with all bands and valleys, is 8.84 mₑ. At the edge's own wavevector, the next band of its spin lies 0.31 eV higher. Among the states within 0.1 eV of the edge, that vertical distance falls to about 0.19 eV.", "Holes: 2.40 mₑ at 11° from [101], 14.3 at 10° from [10−1] and 240 along b, with a harmonic mean of 6.12. Their density-of-states mass, with all bands and valleys, is 7.33 mₑ. At the edge's own wavevector, the next band of its spin lies 0.01 eV lower. Among the states within 0.1 eV of the edge, that vertical distance falls to zero.", "The gap of these bands, 0.45 eV, is well under HSE06's, 1.32, so their edges may be other states than the real ones, or have other shapes.", "The magnetic cell is twice as large as the crystal's primitive cell. That folds the bands, so the next band can be the same one, brought from another wavevector.", "The remaining notes are on the crystal's structure and ground state.", "The ground state's moments on plutonium are the spins alone, without the orbital moments that spin–orbit coupling brings. The real moments on plutonium, and their order, may be quite different, or they may vanish.", "The magnetic order is undecided, since the orders that were compared may have ended in different structures or states.", "Against the structure on which the magnetic orders were first compared, the lowest one's relaxation strains the crystal by up to 2.0% and shifts atoms by up to 0.07 Å."], "on_the_method": {"known_error": "We have no test on magnets or on bands as narrow as its electrons' and holes', whose masses depend strongly on the functional, and whose real carriers often hop as small polarons."}}, "run_times": {"this_property": ["r²SCAN+rVV10 single point with band energies, 6 runs (24 atoms, 60 k-points, spin-polarised): from 2.2 min (bands at 1 k-point) to 5.4 min (bands at 320 k-points) on 16 vCPUs, summing to 21 min.", "BoltzTraP2, band interpolation and Boltzmann transport (24 atoms, 18 bands, 211 irreducible k-points): 6 s on 4 vCPUs (AMD EPYC).", "Together these used 5.5 vCPU-hours."]}}